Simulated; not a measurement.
{"formula": "C18H16", "space_group": "C2/c", "property": "relaxed structure and formation energy", "method": {"name": "r²SCAN+rVV10", "program": "dft", "known_error": "On molecular and organic crystals with hydrogen in our tests, none with a Hubbard U, it put 14 formation energies 0.1 eV per atom below their measured enthalpies, and made volumes 5% too small, on average. Its competing phases and elements may have used any of our builds. Put on one zero, their energies agreed within 0.13 meV per atom in nine of ten, but about one magnetic run in fifty ended in another state."}, "notes": ["A learned potential took the relaxation's first steps, and DFT finished it. No distortion of lower symmetry was looked for, except any that an order of spins or orbitals brings, so the crystal may be unstable against one.", "The hull is built from a list of measured and predicted phases of these elements, in the same method. Most of those were relaxed by a learned potential and then loosely by DFT, which in a few left the potential's cell as it was.", "The formation energy leaves out zero-point energy, which matters with so much hydrogen.", "The cohesive energy is relative to free atoms, and not to free molecules.", "An organic compound can lie far above the hull and still keep, since its bonds change only over high barriers.", "The groups are judged by their atoms' distances, and leave out bonds to metals.", "A label such as C1 counts that element's sites, in the structure's order.", "The formation energy is relative to graphite and H₂ molecules.", "Our list of phases has no other structure of this formula, so none was compared.", "In a crystal of molecules, the gap in r²SCAN+rVV10 was typically 35 to 45% narrower than by G₀W₀ in our tests."], "values": {"formation_energy_eV_per_atom": -0.019, "energy_above_hull_meV_per_atom": 133, "cohesive_energy_eV_per_atom": 5.2, "band_gap_eV": 2.34, "gap_is_direct": false, "least_direct_gap_eV": 2.67, "density_g_per_cm3": 1.34, "volume_Å3_per_atom": 8.49, "magnetic_order": "none", "covalent_groups_of_non_metals_per_formula_unit": {"C18H16": 1}, "dimensions_of_bonding": 0, "is_polar": false, "nearest_neighbours_Å": {"C–H": 1.08, "C–C": 1.36}, "neighbours": {"C1, C2, C5 and C7": "1 H at 1.08 to 1.09 Å and 2 C at 1.39 to 1.40 Å (C–C–C 119 to 121°)", "C3 and C4": "2 H at 1.09 to 1.10 Å (107° apart) and 2 C at 1.50 to 1.54 Å (C–C–C 105 to 106°)", "C6, C8 and C9": "3 C at 1.36 to 1.52 Å", "H1, H2, H3, H4, H5, H6, H7 and H8": "1 C at 1.08 to 1.10 Å"}, "lowest_mixture_of_other_formulas": [{"formula": "CH4", "space_group": "I-43m", "share_of_atoms": 0.588, "formation_energy_eV_per_atom": -0.258, "structure_is_from": "the Materials Project"}, {"formula": "C", "share_of_atoms": 0.412}], "energy_above_that_mixture_meV_per_atom": 133}, "measured": ["Measured at 296 K: a = 13.758 Å, b = 5.391 Å, c = 16.844 Å and β = 93.00° (Acta Crystallographica C, 1995; COD 2004112). The relaxed volume is 7.5% smaller. In the measured cell, the relaxed fractional coordinates put every atom but H within 0.14 Å of its measured place, and every H within 0.28 Å. A measured place of H is often rough, above all where it was found with X-rays, which hardly see H and put it too near the atom that it is bonded to.", "Measured: volume 9.17 Å³/atom (296 K, diffraction)."], "structure": {"cell": {"a": 13.423, "b": 5.242, "c": 16.443, "beta": 93.89}, "sites": [["C", "8f", 0.0719, 0.13, 0.1586], ["C", "8f", 0.11, 0.0386, 0.6033], ["C", "8f", 0.1277, 0.3245, 0.9077], ["C", "8f", 0.1292, 0.4595, 0.4713], ["C", "8f", 0.1311, 0.3241, 0.1941], ["C", "8f", 0.2093, 0.0137, 0.583], ["C", "8f", 0.2304, 0.348, 0.1756], ["C", "8f", 0.2313, 0.3206, 0.8792], ["C", "8f", 0.2336, 0.3462, 0.4749], ["H", "8f", -0.0052, 0.1102, 0.1739], ["H", "8f", 0.0623, 0.1861, 0.5766], ["H", "8f", 0.0726, 0.3151, 0.4547], ["H", "8f", 0.0719, 0.3585, 0.8571], ["H", "8f", 0.1003, 0.4571, 0.2363], ["H", "8f", 0.1093, 0.1405, 0.9343], ["H", "8f", 0.1122, 0.4668, 0.031], ["H", "8f", 0.2233, 0.0021, 0.7965]], "relaxed_in": "r²SCAN+rVV10", "before_relaxation": {"source": "a measured one from the Crystallography Open Database", "space_group": "C2/c", "cell": {"a": 13.758, "b": 5.391, "c": 16.844, "beta": 93}, "sites": [["C", "8f", 0.0753, 0.1177, 0.1577], ["C", "8f", 0.1123, 0.0428, 0.6027], ["C", "8f", 0.1312, 0.3406, 0.9087], ["C", "8f", 0.1318, 0.4517, 0.4713], ["C", "8f", 0.1332, 0.3011, 0.1932], ["C", "8f", 0.2093, 0.0208, 0.5822], ["C", "8f", 0.2294, 0.3235, 0.1745], ["C", "8f", 0.2328, 0.3367, 0.8804], ["C", "8f", 0.2343, 0.3422, 0.4754], ["H", "8f", 0.0065, 0.097, 0.1723], ["H", "8f", 0.07, 0.17, 0.5795], ["H", "8f", 0.0811, 0.324, 0.4573], ["H", "8f", 0.0823, 0.374, 0.8638], ["H", "8f", 0.1052, 0.413, 0.2323], ["H", "8f", 0.1147, 0.177, 0.9315], ["H", "8f", 0.1148, 0.485, 0.0251], ["H", "8f", 0.2275, 0.05, 0.8014]]}}, "notes_on_the_results": {"notes": ["Its volume ends 7% smaller than in the measured structure from which it began. The calculation leaves out thermal and zero-point expansion.", "The strongest bonds, judged by their lengths, form separate C₁₈H₁₆ groups, and the shortest contact between those is H–H at 2.26 Å. Between atoms other than H it is C–C at 3.47 Å.", "No moments survive from a start with parallel spins.", "The band gap is indirect, from the zone-boundary point k = (0.5, 0.5, 0) to the zone-boundary point k = (1, 0, 0). The least direct gap lies at a point near k = (1, 0.27, 0). Here k is in the reciprocal axes of the conventional cell."]}, "run_times": {"relaxation_and_ground_state": ["The learned potential PET-MAD, first guess at the structure, which DFT may not use (68 atoms): 19 s on 4 vCPUs (Intel Xeon).", "r²SCAN+rVV10 single point (68 atoms, 15 k-points, spin-polarised): 6 s on 16 vCPUs (AMD EPYC).", "r²SCAN+rVV10 relaxation, 2 runs (68 atoms): 30 s (80 k-points, 2 steps) and 33 s (15 k-points, 11 steps) on 16 vCPUs (Intel Xeon).", "r²SCAN+rVV10 single point with band energies, 2 runs (68 atoms, 24 k-points): 22 s (bands at 21 k-points) and 29 s (bands at 35 k-points) on 16 vCPUs (Intel Xeon).", "Together these used 33 vCPU-minutes."]}}